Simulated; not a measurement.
{"formula": "KYI4", "space_group": "C2/m", "property": "refractive index and optical absorption", "method": {"name": "r²SCAN+rVV10 by independent particles, moved to HSE06's gap, without excitons, local fields, phonons or spin–orbit coupling", "program": "dft", "known_error": "In our tests on 54 crystals with direct gaps over 1.2 eV, it missed the refractive index measured below the gap by 3% on average, while Abbe numbers were about a quarter too high, and absorption near the edge was often only half the measured."}, "notes": ["Local fields would lower the index and the absorption most for light polarised perpendicular to its layers. In our tests on four layered semiconductors, that index less the one within the layers was 0.2 to 0.6 too high, so a large birefringence may be half the real one, and a small one many times too small or of the wrong sign. If p, d or f levels of I form a band edge, spin–orbit coupling mixes them, which can brighten a weak or forbidden transition, though not one that parity forbids, and can shrink the spread between polarisations.", "The onsets share the error of HSE06's gap. In our tests on 150 semiconductors to which it gave 1 to 4 eV, HSE06 missed the measured gap by 0.3 eV on average, and was up to about 1 eV too narrow in ionic ones.", "Coordinates of k are in the reciprocal axes of the conventional cell.", "The remaining notes are on the crystal's structure and ground state.", "The gap of a halide in r²SCAN+rVV10 is typically 25 to 35% too narrow, by our tests.", "With spin–orbit coupling a gap in r²SCAN+rVV10 is usually too narrow, so it needn't be nearer the real one than the gap without."], "caution": "Some of these results are doubtful; see the notes after them.", "structure": {"cell": {"a": 13.984, "b": 4.48, "c": 8.582, "beta": 103.4}, "sites": [["K", "2a", 0, 0, 0], ["Y", "2d", 0, 0.5, 0.5], ["I", "4i", 0.1257, 0, 0.4033], ["I", "4i", 0.3674, 0, 0.1731]], "relaxed_in": "r²SCAN+rVV10", "starting_structure": "a calculated one from the Alexandria database"}, "values": {"refractive_index_at_long_wavelengths": 1.94, "electronic_permittivity": 3.78, "refractive_index_at_589_nm": 2.02, "refractive_index_at_589_nm_by_polarisation": {"at 26° from a": 1.98, "along b": 2.02, "at 40° from c": 2.06}, "birefringence_at_long_wavelengths": 0.065, "birefringence_at_589_nm": 0.083, "abbe_number": 17, "onset_of_direct_absorption_at_1_per_μm_eV": 3.88, "onset_above_band_gap_eV": 0.75, "onset_of_direct_absorption_at_10_per_μm_eV": 4.41, "direct_absorption_at_589_nm_per_μm": 0, "efficiency_of_an_ideal_solar_cell_0.5_μm_thick_by_direct_absorption_percent": 1.2}, "ground_state": {"method": "r²SCAN+rVV10", "program": "dft", "energy_above_hull_meV_per_atom": 40, "magnetic_order": "none"}, "notes_on_the_results": {"notes": ["Every transition is moved up by 0.60 eV, which makes the least direct gap 3.22 eV, as in HSE06. The band gap in HSE06 is 3.13 eV, and without phonons nothing is absorbed between the two.", "The transition across r²SCAN+rVV10's least direct gap, at a point near k = (0.85, 0, −0.34), is weak: its Kane energy 2|p|²/m is 0.08 eV, as a mean over polarisations. The first transition at that point whose mean Kane energy is 1 eV or more lies 1.28 eV higher.", "Direct absorption that is under 1 per μm, but can still matter in a thick piece, begins at the least direct gap of 3.22 eV.", "Some polarisation reaches 1 per μm at 3.24 eV, and at 4.35 eV all of them do, a spread of 1.10 eV. The first polarisation lies along b and the last along b, 0° apart. In between, the strongest absorption falls back to 0.98 per μm, at 3.60 eV.", "Up to 10 eV, the mean ε₂, smoothed by 0.1 eV, has peaks of 5.6 at 4.7 eV, 5.0 at 8.1 eV and 4.6 at 9.0 eV.", "Sunlight (AM1.5G) offers 1.3 mA/cm² above the band gap of 3.13 eV, of which a film 500 nm thick on a mirror, with no reflection at its front, absorbs 0.5 by direct transitions. With only the radiative loss of a perfect absorber with that gap, a film's efficiency would be 1.2%.", "Spin–orbit coupling, which is left out, narrows the least direct gap by 0.20 eV, and may move the onsets by as much."]}, "run_times": {"this_property": ["HSE06 single point with band energies (6 atoms, 36 k-points, bands at 3 k-points): 14 s on 16 vCPUs (Intel Xeon).", "r²SCAN+rVV10 single point with independent-particle optics (6 atoms, 80 k-points, 93 bands, k·p interpolation between the k-points): 88 s on 4 vCPUs (Intel Xeon).", "r²SCAN+rVV10 single point with independent-particle optics (6 atoms, 80 k-points, 1 k-point for the optics, 22 empty bands): 45 s on 4 vCPUs (Intel Xeon).", "Together these used 13 vCPU-minutes."]}}